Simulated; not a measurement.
{"formula": "Ba2ZrS4", "space_group": "P2_1/m", "property": "pair of antisites", "of": {"defect": "Ba and Zr on each other's sites", "charge": 0}, "method": {"name": "r²SCAN+rVV10 supercell, relaxed in a fixed cell", "program": "dft", "known_error": "It wasn't checked against measurement; in our tests larger cells changed it by up to 0.52 eV, and may change it by more where the two atoms aren't neighbours or leave their sites."}, "notes": ["Only the neutral defect was calculated, though in a crystal with a gap a charged one may cost less.", "An element's sites are numbered in the order in which the structure lists them.", "The remaining notes are on the crystal's structure and ground state.", "The gap in r²SCAN+rVV10 is typically 20 to 30% too narrow, by our tests."], "caution": "The crystal's structure or ground state is in some doubt; see the notes after the results.", "values": {"energy_to_exchange_two_nearby_atoms_eV": null}, "structure": {"cell": {"a": 7.215, "b": 6.944, "c": 8.867, "beta": 109.06}, "sites": [["Ba", "2e", 0.2089, 0.25, 0.0497], ["Ba", "2e", 0.2771, 0.25, 0.5673], ["Zr", "2e", 0.768, 0.25, 0.2009], ["S", "2e", 0.5689, 0.25, 0.3711], ["S", "2e", 0.5895, 0.25, 0.9209], ["S", "4f", 0.0025, 0.0086, 0.7361]], "relaxed_in": "r²SCAN+rVV10", "starting_structure": "a calculated one from the Alexandria database"}, "ground_state": {"method": "r²SCAN+rVV10", "program": "dft", "energy_above_hull_meV_per_atom": 100, "magnetic_order": "none"}, "notes_on_the_results": {"notes": ["Its energy isn't settled. Of the 57 atoms over 5.2 Å away, it moves 5 by more than the 0.5 Å that is allowed. The largest such move is S's 1.18 Å, so the supercell may be too small for it, or the crystal unstable. In a supercell of 84 atoms that repeats every 13.9 Å, the calculation gave 2.85 eV for the exchange of Ba1–Zr (4.15 Å). The swap is set against the supercell relaxed without it, which lies 0.02 eV under the undistorted crystal. A lone swap's energy in this crystal may be very different, so nothing here counts as a value. A learned potential (PET-OMat) gave DFT its first guess.", "The remaining notes are on the crystal's structure and ground state.", "The crystal lies 100 meV per atom above another structure of this formula, one from the Materials Project in space group I4/mmm."]}, "run_times": {"this_property": ["The learned potential PET-OMat, relaxations of a supercell with an antisite pair (84 atoms, 5 defect positions): 1.9 min on 16 vCPUs (AMD EPYC).", "r²SCAN+rVV10 relaxation in a fixed cell, 4 runs (84 atoms, 4 k-points): from 38 s (8 steps) to 2.6 min (9 steps) on 16 vCPUs, summing to 4.9 min.", "r²SCAN+rVV10 single point, 8 runs (84 atoms): from 28 s (8 k-points) to 2.9 min (4 k-points, spin-polarised) on 16 vCPUs, summing to 8.8 min.", "r²SCAN+rVV10 single point, 2 runs (14 atoms): 13 s (24 k-points) and 20 s (48 k-points) on 4 vCPUs (Intel Xeon).", "Together these used 4.2 vCPU-hours.", "Its runs, timed or not, include those on the perfect crystal."]}}